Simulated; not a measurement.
{"formula": "C14H14Mn2N2O16P2", "space_group": "P-1", "property": "Bader charges", "method": {"name": "r²SCAN+rVV10, with Bader's analysis of the density", "program": "our DFT code", "known_error": "In our tests on over 100 crystals, our DFT code's and VASP's mean charges of an element differed by 0.01 e in the median, and by about 0.3 e at most, in perchlorates, where our DFT code's match a calculation with all the electrons."}, "notes": ["Sites are numbered by element in the order of the structure's list, and are given only where an element's atoms differ by 0.05 e or more.", "A Bader charge is not an oxidation state: in a salt it's usually smaller, and in an alloy it also counts how the atoms share the space.", "Our own script averages the atoms' charges, and gives any maximum of the density on a bond between two like atoms of a non-metal or metalloid to those atoms.", "The remaining notes are on the crystal's structure and ground state.", "Without a U, the gap in r²SCAN+rVV10 of a compound with moments on an open d shell can be several times too narrow.", "r²SCAN+rVV10 can choose the wrong magnetic order, or give one to a crystal that really has none."], "structure": {"cell": {"a": 5.988, "b": 6.634, "c": 12.915, "alpha": 92.47, "beta": 95.69, "gamma": 106.72}, "sites": [["N", "2i", 0.0303, 0.2708, 0.4119], ["H", "2i", 0.0036, 0.8144, 0.206], ["H", "2i", 0.1242, 0.8151, 0.7393], ["H", "2i", 0.1753, 0.3502, 0.5664], ["H", "2i", 0.1941, 0.3562, 0.3862], ["H", "2i", 0.1939, 0.8331, 0.3649], ["H", "2i", 0.3883, 0.0764, 0.9177], ["H", "2i", 0.5069, 0.0124, 0.6847], ["Mn", "2i", 0.2211, 0.4046, 0.0377], ["C", "2i", 0.0173, 0.268, 0.515], ["C", "2i", 0.1534, 0.8272, 0.6581], ["C", "2i", 0.1905, 0.8362, 0.4483], ["C", "2i", 0.3643, 0.936, 0.6252], ["C", "2i", 0.3651, 0.4387, 0.7997], ["C", "2i", 0.3876, 0.9423, 0.5186], ["C", "2i", 0.4151, 0.4797, 0.2584], ["P", "2i", 0.2522, 0.9187, 0.0898], ["O", "2i", 0.129, 0.9468, 0.1877], ["O", "2i", 0.1362, 0.703, 0.0316], ["O", "2i", 0.1752, 0.3451, 0.7472], ["O", "2i", 0.2204, 0.4214, 0.2022], ["O", "2i", 0.261, 0.0977, 0.0198], ["O", "2i", 0.4014, 0.4729, 0.8982], ["O", "2i", 0.4443, 0.479, 0.3557], ["O", "2i", 0.4911, 0.0673, 0.8618]], "relaxed_in": "r²SCAN+rVV10", "starting_structure": "a measured one from the Crystallography Open Database"}, "values": {"mean_charges_e": {"N": -1.38, "H": 0.36, "Mn": 1.6, "C": 0.65, "P": 3.88, "O": -1.39}, "charges_of_unlike_sites_e": {"H1": 0.67, "H2": 0.18, "H3": 0.2, "H4": 0.57, "H5": 0.12, "H6": 0.66, "H7": 0.13, "C1": 0.47, "C2": 0.51, "C3": 0.01, "C4": 0.03, "C5": 1.74, "C6": 0.01, "C7": 1.74, "O1": -1.49, "O2": -1.56, "O3": -1.25, "O4": -1.27, "O5": -1.55, "O6": -1.3, "O7": -1.25, "O8": -1.47}, "mean_basin_volumes_Å3": {"N": 13.5, "H": 3.6, "Mn": 10.2, "C": 8.8, "P": 2.8, "O": 16.2}}, "ground_state": {"method": "r²SCAN+rVV10", "program": "our DFT code", "energy_above_hull_meV_per_atom": 143, "magnetic_order": "antiferromagnetic"}, "run_times": {"this_property": ["Our DFT code, r²SCAN+rVV10 single point with Bader charges (100 atoms, 48 k-points, spin-polarised): 3.4 min on 16 vCPUs (AMD EPYC)."]}}